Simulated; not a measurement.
{"formula": "CsRbNpBr6", "space_group": "P-31c", "property": "magnetic ground state among collinear orders", "method": {"name": "r²SCAN+U (U = 1 eV on Np)", "program": "dft", "known_error": "Our tests don't give its error for the magnetic order of a compound of Np or Pu, and it can choose the wrong order, or give one to a crystal that really has none."}, "notes": ["The moments are spins alone, and a site's is that within a sphere whose radius is about 0.4 of its atom's shortest bond.", "The values with spin–orbit coupling rest on a further run, with no atom moved and the spins started along c. All the others leave it out. A small change in an actinide's spin doesn't show that the coupling matters little.", "The moments on neptunium are the spins alone, without the orbital moment, which opposes the spin and is usually as large or larger. The real moments on neptunium, and their order, may be quite different, or they may vanish."], "caution": "Some of these results are doubtful; see the notes after them.", "values": {"magnetic_order": "ferromagnetic", "kind_of_order_is_decided_in_this_method": false, "net_moment_μB_per_formula_unit": 3.0, "magnetisation_T": 0.088, "site_moments_μB": {"Np": 2.99}, "with_spin_orbit": {"sizes_of_spin_moments_μB": {"Np": 2.84}, "net_spin_moment_μB_per_formula_unit": 2.88}, "without_it_on_the_same_k_points": {"sizes_of_spin_moments_μB": {"Np": 2.99}, "net_spin_moment_μB_per_formula_unit": 3.0}}, "structure": {"cell": {"a": 8.649, "c": 12.212}, "sites": [["Cs", "2c", "1/3", "2/3", 0.25], ["Rb", "2b", 0, 0, 0], ["Np", "2d", "2/3", "1/3", 0.25], ["Br", "12i", 0.0754, 0.3991, 0.6195]], "relaxed_in": "r²SCAN+U (U = 1 eV on Np)", "starting_structure": "a calculated one from the Alexandria database"}, "ground_state": {"method": "r²SCAN+U", "program": "dft", "energy_above_hull_meV_per_atom": 50}, "notes_on_the_results": {"notes": ["The magnetic order is undecided, since the lowest states are too close to rank with confidence. One of them has opposed spins and no net moment, and the values are for another. The spins lie 7.9 Å or more apart and hardly couple, so they would be paramagnetic at all but the lowest temperatures.", "This is the lowest state found from six collinear starts. The gap depends on the order: in r²SCAN+U and on the same k-points, another state, with opposed spins and no net moment, has a gap that is 0.12 eV wider.", "The electrons with a U may settle in several states, and this is the lowest that a search found in this cell. A run that starts from free atoms' orbitals, with high parallel spins, ends instead in a metal. That lies 81 meV per atom above the lowest state that a search of the orbitals finds, with both on a starting guess that a learned potential had relaxed and DFT hadn't."]}}